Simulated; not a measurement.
{"formula": "C8H10O4", "space_group": "P-1", "property": "orbital make-up of the electronic states", "method": {"name": "r²SCAN+rVV10, with Löwdin's projections of the states", "program": "our DFT code", "known_error": "In our tests on 61 crystals, our DFT code and VASP agreed within 0.05 eV on a centre and 1 point on a share nine times in ten, but another choice of orbitals often changes a share by 10 to 60% of itself, and typically moves a centre by 0.1 eV, or by 0.3 for an early metal's d and 0.7 for a metal's p."}, "notes": ["Our DFT code projects the states on free atoms' orbitals, made orthogonal by Löwdin's method, and our own script averages over energy, so counts and shares are approximate.", "A shell's centre is the mean energy of the middle 80% of its filled states, over all its element's atoms, and its marks are the means around their 10% and 90% points. Its count includes its share of the bonds, so a formally empty shell has one too.", "What a shell has below the lowest energy that is counted, as in the 2s bands of N, O and F, is left out, so its count can be short.", "Energies are from the valence-band top, and states are counted down to −12 eV. A shell may have gaps between its marks, so its centre is a mean and needn't be a level. Weight in a distant band can pull a mark far out, and the centre too.", "The shares of the highest filled and the lowest empty state are means over any states that are degenerate with them. Those within 0.3 eV can differ, since a flatter band nearby can outweigh that state.", "The rest of the states lies in shells that aren't named, such as most elements' outer s, or in no orbital, as between the atoms.", "The remaining notes are on the crystal's structure and ground state.", "In a crystal of molecules, the gap in r²SCAN+rVV10 was typically 35 to 45% narrower than by G₀W₀ in our tests."], "values": {"filled_shells": {"C 2p": {"electrons_per_atom": 2.6, "centre_eV": -4.62, "lower_mark_eV": -8.3, "upper_mark_eV": -1.1}, "H 1s": {"electrons_per_atom": 0.7, "centre_eV": -4.86, "lower_mark_eV": -9.1, "upper_mark_eV": -2.1}, "O 2p": {"electrons_per_atom": 4.4, "centre_eV": -3.35, "lower_mark_eV": -7.0, "upper_mark_eV": -0.5}}, "shares_within_0.3_eV_of_the_valence_band_top_percent": {"C 2p": 61, "O 2p": 36, "H 1s": 2, "the rest": 1}, "shares_within_0.3_eV_of_the_conduction_band_bottom_percent": {"C 2p": 77, "O 2p": 20, "H 1s": 1, "the rest": 2}, "shares_of_the_highest_filled_state_percent": {"C 2p": 80, "O 2p": 18, "H 1s": 1, "the rest": 1}, "shares_of_the_lowest_empty_state_percent": {"C 2p": 77, "O 2p": 20, "H 1s": 1, "the rest": 3}}, "structure": {"cell": {"a": 5.466, "b": 5.636, "c": 6.57, "alpha": 93.48, "beta": 105.11, "gamma": 95.67}, "sites": [["C", "2i", 0.0652, 0.1536, 0.2718], ["C", "2i", 0.1709, 0.9282, 0.3213], ["C", "2i", 0.3112, 0.6861, 0.8926], ["C", "2i", 0.4053, 0.9039, 0.4444], ["H", "2i", 0.0446, 0.7669, 0.2515], ["H", "2i", 0.2271, 0.5793, 0.9958], ["H", "2i", 0.3021, 0.5782, 0.7466], ["H", "2i", 0.4531, 0.7231, 0.4623], ["H", "2i", 0.5068, 0.7572, 0.9736], ["O", "2i", 0.1724, 0.3566, 0.3223], ["O", "2i", 0.1796, 0.8928, 0.8446]], "relaxed_in": "r²SCAN+rVV10", "starting_structure": "a measured one from the Crystallography Open Database"}, "ground_state": {"method": "r²SCAN+rVV10", "program": "our DFT code", "energy_above_hull_meV_per_atom": 245, "magnetic_order": "none"}, "notes_on_the_results": {"notes": ["The remaining notes are on the crystal's structure and ground state.", "Its volume ends 9% smaller than in the measured structure from which it began. The calculation leaves out thermal and zero-point expansion."]}, "run_times": {"this_property": ["Our DFT code, r²SCAN+rVV10 single point with density of states (22 atoms, 100 k-points, 990-point k-mesh for the density of states): 18 s on 16 vCPUs (AMD EPYC)."]}}